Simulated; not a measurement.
{"series": "Binding of C₂H₇NO, to give M(I) with 2 × ethanolamine, at a net charge of +1", "what_changes": "the element M", "about": "These values are gathered from the members' own records, and the series may have further members that aren't given here. A pair of members is compared in the methods that have both. The methods disagree on it if two put it in opposite orders, each by more than any stated margin, and it's otherwise too close to tell if one is within that margin. Signs are counted likewise. A percentage is null where the mean size is within the margin. Agreement between methods doesn't show that they're right.", "quantities": [{"quantity": "log₁₀ K of binding, with 12 outer waters", "methods_and_checks": ["Single points in def2-TZVPD and SMD water, with any CCSD(T) in a local approximation (DLPNO) and near its basis limit, on B3LYP-D4's structures and vibrations of the lowest forms that a learned potential proposed, at 25 °C. Any CCSD(T) has ωB97M-V's outer waters. All methods share their arrangements, which scatter by about 6 kJ/mol a solute, so small differences between members may be chance. Against 553 binding constants that were measured, or follow from measured constants, ωB97M-V's values with 12 outer waters were 2.5 powers of ten off on average (50% of their mean size), with a mean error of +1.8. The other methods' average misses were: PBE0-D3(BJ) 3.3, r²SCAN-D4 2.9, CCSD(T) 2.5 (on 131). Between like-charged cases that differ only in the ion or the ligand, the 2741 changes were off by 67% of their measured mean size, and 92% of the 1754 of a power of ten or more had the right sign. Within one oxidation state, the 2708 changes were off by 67% of their measured mean size, and 92% of the 1736 of a power of ten or more had the right sign. The check of ωB97M-V, whose marks were 2 powers of ten, 50% and 85%, was missed."], "members": [{"member": "Cu", "note": "[Cu(C₂H₇NO)(H₂O)]⁺ + C₂H₇NO ⇌ [Cu(C₂H₇NO)₂]⁺ + H₂O.", "ωB97M-V": 6.0, "PBE0-D3(BJ)": 5.9, "r²SCAN-D4": 5.6}, {"member": "Ag", "note": "[Ag(C₂H₇NO)(H₂O)]⁺ + C₂H₇NO ⇌ [Ag(C₂H₇NO)₂]⁺ + H₂O.", "ωB97M-V": 3.9, "PBE0-D3(BJ)": 4.1, "r²SCAN-D4": 3.0}], "agreement": {"margin": 0.5, "all methods": {"on_each_member's_sign": {"agree": 2, "disagree": 0}, "on_each_pair's_order": {"agree": 1, "disagree": 0}}, "PBE0-D3(BJ) against ωB97M-V": {"on_each_member's_sign": {"agree": 2, "disagree": 0}, "on_each_pair's_order": {"agree": 1, "disagree": 0}, "mean_difference": 0.05, "mean_absolute_difference_as_percent_of_the_mean_size": 3.0, "mean_absolute_difference_in_changes_between_members_as_percent_of_their_mean_size": 14.3}, "r²SCAN-D4 against ωB97M-V": {"on_each_member's_sign": {"agree": 2, "disagree": 0}, "on_each_pair's_order": {"agree": 1, "disagree": 0}, "mean_difference": -0.65, "mean_absolute_difference_as_percent_of_the_mean_size": 13.1, "mean_absolute_difference_in_changes_between_members_as_percent_of_their_mean_size": 23.8}}}, {"quantity": "log₁₀ K of binding, with no outer waters", "methods_and_checks": ["Single points in def2-TZVPD and SMD water, with any CCSD(T) in a local approximation (DLPNO) and near its basis limit, on B3LYP-D4's structures and vibrations of the lowest forms that a learned potential proposed, at 25 °C. Each species' form was chosen by ωB97M-V, allowing for outer waters, and so needn't be its lowest without them, or in another method. Against 553 binding constants that were measured, or follow from measured constants, ωB97M-V's values with no outer waters were 9.3 powers of ten off on average (185% of their mean size), with a mean error of +9.3. The other methods' average misses were: PBE0-D3(BJ) 10.0, r²SCAN-D4 10.1, LC-ωPBE-D3(BJ) 10.4, CCSD(T) 9.1 (on 188). Between like-charged cases that differ only in the ion or the ligand, the 2741 changes were off by 121% of their measured mean size, and 93% of the 1754 of a power of ten or more had the right sign. Within one oxidation state, the 2708 changes were off by 120% of their measured mean size, and 93% of the 1736 of a power of ten or more had the right sign. The check of ωB97M-V, whose marks were 2 powers of ten, 50% and 85%, was missed."], "members": [{"member": "Cu", "note": "[Cu(C₂H₇NO)(H₂O)₂]⁺ + C₂H₇NO ⇌ [Cu(C₂H₇NO)₂]⁺ + 2 H₂O.", "ωB97M-V": 8.1, "PBE0-D3(BJ)": 8.8, "r²SCAN-D4": 8.7, "LC-ωPBE-D3(BJ)": 9.6, "CCSD(T)": 9.8}, {"member": "Ag", "note": "[Ag(C₂H₇NO)(H₂O)]⁺ + C₂H₇NO ⇌ [Ag(C₂H₇NO)₂]⁺ + H₂O.", "ωB97M-V": 5.4, "PBE0-D3(BJ)": 6.8, "r²SCAN-D4": 7.1, "LC-ωPBE-D3(BJ)": 6.4, "CCSD(T)": 6.5}], "agreement": {"margin": 0.5, "all methods": {"on_each_member's_sign": {"agree": 2, "disagree": 0}, "on_each_pair's_order": {"agree": 1, "disagree": 0}}, "PBE0-D3(BJ) against ωB97M-V": {"on_each_member's_sign": {"agree": 2, "disagree": 0}, "on_each_pair's_order": {"agree": 1, "disagree": 0}, "mean_difference": 1.05, "mean_absolute_difference_as_percent_of_the_mean_size": 15.6, "mean_absolute_difference_in_changes_between_members_as_percent_of_their_mean_size": 25.9}, "r²SCAN-D4 against ωB97M-V": {"on_each_member's_sign": {"agree": 2, "disagree": 0}, "on_each_pair's_order": {"agree": 1, "disagree": 0}, "mean_difference": 1.15, "mean_absolute_difference_as_percent_of_the_mean_size": 17.0, "mean_absolute_difference_in_changes_between_members_as_percent_of_their_mean_size": 40.7}, "LC-ωPBE-D3(BJ) against ωB97M-V": {"on_each_member's_sign": {"agree": 2, "disagree": 0}, "on_each_pair's_order": {"agree": 1, "disagree": 0}, "mean_difference": 1.25, "mean_absolute_difference_as_percent_of_the_mean_size": 18.5, "mean_absolute_difference_in_changes_between_members_as_percent_of_their_mean_size": 18.5}, "CCSD(T) against ωB97M-V": {"on_each_member's_sign": {"agree": 2, "disagree": 0}, "on_each_pair's_order": {"agree": 1, "disagree": 0}, "mean_difference": 1.4, "mean_absolute_difference_as_percent_of_the_mean_size": 20.7, "mean_absolute_difference_in_changes_between_members_as_percent_of_their_mean_size": 22.2}}}, {"quantity": "the product's shortest bond from the centre to that ligand, in Å", "methods_and_checks": ["B3LYP-D4 in C-PCM water, with no outer waters. Each species' form was chosen by ωB97M-V, allowing for outer waters, and so needn't be its lowest without them, or in another method."], "members": [{"member": "Cu", "note": "In [Cu(C₂H₇NO)₂]⁺.", "B3LYP-D4": 1.938}, {"member": "Ag", "note": "In [Ag(C₂H₇NO)₂]⁺.", "B3LYP-D4": 2.154}]}]}